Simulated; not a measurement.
{"reaction": "MoF6 → MoF5 + F", "what": "Loss of F from molybdenum hexafluoride as a radical, in the gas", "about": "Each species is calculated as one uncharged molecule in vacuum, in its lowest form found, whatever its form in a real solid, liquid or vapour. Molecules are chosen to fill series, and some have never been made.", "series": ["Loss of F from MF6 as a radical, in the gas", "Loss of X from MoF5X as a radical, in the gas", "Loss of X from MoX6 as a radical, in the gas", "Loss of F from MoFₙ as a radical, in the gas"], "method": {"program": "The DFT code, in Gaussian basis sets, with all electrons and scalar relativity (X2C).", "structures": "Shapes, conformers and spins were searched with the learned potential OrbMol-v2. The lowest few of each spin were then relaxed in PBE0-D3(BJ), which also gave the harmonic vibrations. That used x2c-TZVPPall on C and H, and the energies' basis on other atoms.", "energies": "Single points on those structures, each with a search for lower electronic states, in x2c-TZVPPall (quadruple zeta from K on) with added diffuse functions, and with no counterpoise correction. Open shells are unrestricted, and so is a singlet where that lowers it. Each species has the spin that is lowest in ωB97M-V, which is the main method. ωB97M(2) is a double hybrid. Its second-order term can fail badly for a partly filled d shell, above all in the first row.", "CCSD(T)": "On restricted Hartree–Fock orbitals, in x2c-TZVPPall, plus MP2's change on going to x2c-QZVPPall with added diffuse functions. Hf to Hg instead have cc-pwCVTZ-PP and cc-pwCVQZ-PP, with core potentials. The valence is correlated, with any shells just under it, and the rest is frozen. It isn't extrapolated to a complete basis.", "thermal_terms": "An ideal gas at 1 bar, of rigid rotors with PBE0-D3(BJ)'s unscaled harmonic vibrations. The entropy of modes under about 100 cm⁻¹ is damped by Grimme's formula. Only one conformer counts, so entropies and free energies of floppy molecules are rough. All the methods share these terms, and the spin–orbit shift.", "charges_and_bond_orders": "Intrinsic charges and spin populations come from the DFT code's own form of intrinsic atomic orbitals, and bond orders are Wiberg–Mayer indices in similar orbitals.", "spin_orbit_coupling": "Its shift is that of self-consistent two-component PBE0, in a triple-zeta basis with spin–orbit core potentials on heavy atoms. A light degenerate radical has its first-order lowering instead, and a free F, Cl or Br atom has its hydride's shift plus that lowering (an atom's from the DFT code's built-in PBE atom)."}, "check_against_measurements": "On 30 measured transition metals' bond enthalpies (nearly all to F, Cl or methyl, and none of them to Zr or Hf), ωB97M-V is off by a mean of 18 kJ/mol (4.8%), and passes the marks that were set beforehand. Its changes between like molecules are 23% off, and 47 of the 49 clear ones have the right sign. The other methods' mean errors are PBE0-D3(BJ) 3.7%, r²SCAN-D4 6.2%, ωB97M(2) 5.3%, CCSD(T) 3.8% on 25. CCSD(T)'s leaves out 1 case with a free Cu atom or opposed spins, withheld by a rule made after this check showed that such values can be far off.", "check_of_the_search": "Of 139 random reactions that were searched again, with 2.5 times the effort and other random starts, 0 of 263 species and 2 of 32 saddles came out over 4 kJ/mol lower. The largest fall in a barrier was 41 kJ/mol (13%). The reaction enthalpies moved by a mean of 0.1 kJ/mol (0.04%). That leaves out 1 whose repeat hadn't ended.", "doubts": ["Some of these results are doubtful; see the notes after them."], "products_less_reactants": {"enthalpy_at_298_K_kJ_per_mol": {"ωB97M-V": 346.9, "PBE0-D3(BJ)": 352.1, "r²SCAN-D4": 406.8, "ωB97M(2)": 365.6, "CCSD(T)": 351.7}, "agreement": "The 5 values agree on its sign. They span 60 kJ/mol, or 17% of ωB97M-V's.", "its_parts_kJ_per_mol": {"ωB97M-V electronic energy": 354.4, "spin–orbit shift": -2.9, "PBE0-D3(BJ) zero-point energy": -9.1, "heating to 298 K": 4.6}, "PBE0-D3(BJ)_entropy_at_298_K_J_per_mol_K": 172, "ωB97M-V_Gibbs_energy_at_1_bar_kJ_per_mol": {"298 K": 296, "500 K": 261, "700 K": 227}, "D3(BJ)_dispersion's_part_of_PBE0's_value_kJ_per_mol": 2.7}, "the_broken_bond_in_PBE0-D3(BJ)": {"ligand": "F", "distances_Å": {"Mo–F": 1.817}, "bond_order": 0.83, "relaxed_force_constant_N_per_m": 484, "ligand's_intrinsic_charge_e": -0.39, "ligand's_Bader_charge_e": -0.55, "electronic_energy_to_part_the_unrelaxed_fragments_kJ_per_mol": 452, "their_relaxation_afterwards_kJ_per_mol": {"the rest": -92, "the ligand": 0}}, "ceilings_on_the_rate": {"method": "A rough ceiling, as no path was searched: the equilibrium constant, times the rate at which the two products would rejoin if every collision of hard spheres 5 Å across did so, and at most kT/h. A barrier to rejoining, a change of spin or the need to line up makes the real rate lower, perhaps by powers of ten. It's the forward rate alone, in the high-pressure limit, so a small molecule at a reactor's pressure can be far slower, and a surface far faster. The rates aren't checked against measurements, and an error of 10 kJ/mol changes one 8-fold at 300 °C. The methods share their entropies, whose error can be tenfold too, and isn't in the spread.", "200 °C": {"log10_of_the_rate_per_s": {"ωB97M-V": -19.4, "PBE0-D3(BJ)": -19.9, "r²SCAN-D4": -26.0, "ωB97M(2)": -21.4, "CCSD(T)": -19.9}, "spread_across_methods_in_powers_of_ten": 6.6, "in_ωB97M-V": {"set_by": "the products' parting", "ΔH_kJ_per_mol": 348, "log10_of_the_prefactor_of_exp(−ΔH/RT)_per_s": 19.0}}, "300 °C": {"log10_of_the_rate_per_s": {"ωB97M-V": -12.7, "PBE0-D3(BJ)": -13.2, "r²SCAN-D4": -18.2, "ωB97M(2)": -14.5, "CCSD(T)": -13.2}, "spread_across_methods_in_powers_of_ten": 5.5, "in_ωB97M-V": {"set_by": "the products' parting", "ΔH_kJ_per_mol": 348, "log10_of_the_prefactor_of_exp(−ΔH/RT)_per_s": 18.9}}, "400 °C": {"log10_of_the_rate_per_s": {"ωB97M-V": -8.1, "PBE0-D3(BJ)": -8.5, "r²SCAN-D4": -12.7, "ωB97M(2)": -9.5, "CCSD(T)": -8.5}, "spread_across_methods_in_powers_of_ten": 4.6, "in_ωB97M-V": {"set_by": "the products' parting", "ΔH_kJ_per_mol": 348, "log10_of_the_prefactor_of_exp(−ΔH/RT)_per_s": 18.9}}}, "species": [{"species": "MoF6", "name": "molybdenum hexafluoride", "formula": "F6Mo", "spin": "singlet", "starts_relaxed": {"by the learned potential": 16, "by DFT, until clearly higher": 3}, "in_PBE0-D3(BJ)": {"bonds_to_the_centre": [{"ligand": "F", "count": 6, "distances_Å": {"Mo–F": 1.817}, "bond_order": 0.83, "relaxed_force_constant_N_per_m": 484, "ligand's_intrinsic_charge_e": -0.39}], "angles_degrees": {"F–Mo–F": [90, 180]}, "centre's_charge_e": {"intrinsic": 2.35, "Bader": 3.31}, "dipole_moment_D": 0.0, "highest_filled_level_eV": -12.72, "orbital_gap_eV": 7.16, "zero_point_energy_kJ_per_mol": 38.1, "entropy_at_298_K_J_per_mol_K": 349, "strongest_harmonic_infrared_bands_[cm⁻¹,km/mol]": [[258, 94], [747, 1044]], "atoms_Å": "Mo 0.000 0.000 0.000; F -1.235 -1.276 -0.384; F 1.203 -0.845 -1.068; F 1.235 1.276 0.383; F -1.204 0.845 1.067; F 0.571 -0.980 1.419; F -0.572 0.979 -1.420"}}, {"species": "MoF5", "name": "molybdenum pentafluoride", "formula": "F5Mo", "spin": "doublet", "⟨S²⟩_in_ωB97M-V": 0.752, "starts_relaxed": {"by the learned potential": 16, "by DFT, until clearly higher": 6}, "in_PBE0-D3(BJ)": {"bonds_to_the_centre": [{"ligand": "F", "count": 2, "distances_Å": {"Mo–F": 1.809}, "bond_order": 0.88, "relaxed_force_constant_N_per_m": 308, "ligand's_intrinsic_charge_e": -0.41}, {"ligand": "F", "count": 2, "distances_Å": {"Mo–F": 1.863}, "bond_order": 0.75, "relaxed_force_constant_N_per_m": 431, "ligand's_intrinsic_charge_e": -0.48}, {"ligand": "F", "count": 1, "distances_Å": {"Mo–F": 1.789}, "bond_order": 0.9, "relaxed_force_constant_N_per_m": 513, "ligand's_intrinsic_charge_e": -0.38}], "angles_degrees": {"F–Mo–F": [89, 90, 91, 111, 124, 178]}, "centre's_charge_e": {"intrinsic": 2.16, "Bader": 2.9}, "centre's_intrinsic_spin_population": 0.84, "dipole_moment_D": 0.72, "highest_filled_level_eV": -8.03, "orbital_gap_eV": 3.21, "zero_point_energy_kJ_per_mol": 29.0, "entropy_at_298_K_J_per_mol_K": 363, "strongest_harmonic_infrared_bands_[cm⁻¹,km/mol]": [[218, 48], [236, 8], [660, 242], [703, 349], [776, 226]], "atoms_Å": "Mo 0.000 0.000 0.000; F -1.335 -0.711 -0.993; F 1.244 -0.888 -1.066; F 0.786 1.570 -0.342; F -1.269 0.837 1.077; F 0.437 -1.081 1.383"}}, {"species": "F", "name": "fluorine atom", "formula": "F", "smiles": "[F]", "spin": "doublet", "⟨S²⟩_in_ωB97M-V": 0.752}], "notes_on_the_results": {"doubts": ["ωB97M-V is 12% from this reaction's measured enthalpy, which is 396 kJ/mol by the data of Hildenbrand, Thermochemistry of Gaseous Compounds of Metals, SRI report AD-A065763; McBride, Zehe and Gordon, NASA/TP-2002-211556, Table B1; Standard Thermodynamic Properties of Chemical Substances, CRC Handbook (2000). Either may be at fault."]}, "run_times": ["search over shapes, conformers and spins, with the learned potential OrbMol-v2, 2 runs (6 to 7 atoms): 18 to 55 s each on 4 vCPUs (AMD EPYC, Intel Xeon).", "PBE0-D3(BJ) relaxations and vibrations, in the DFT code, 3 runs (1 to 7 atoms): 4 to 1,062 s each on 4 vCPUs (AMD EPYC).", "single points in four functionals, with PBE0's charges and bond orders, in the DFT code, 3 runs (1 to 7 atoms): 3 to 83 s each on 4 vCPUs (AMD EPYC).", "PBE0 single points without and with spin–orbit coupling, in the DFT code, 3 runs (2 to 7 atoms): 3 to 39 s each on 4 vCPUs (AMD EPYC).", "CCSD(T) in a triple-zeta basis, and MP2 in a quadruple-zeta one, in the DFT code (7 atoms): 42 s on 16 vCPUs (AMD EPYC).", "CCSD(T) in a triple-zeta basis, and MP2 in a quadruple-zeta one, in the DFT code (6 atoms): 428 s on 8 vCPUs (AMD EPYC).", "CCSD(T) in a triple-zeta basis, and MP2 in a quadruple-zeta one, in the DFT code (1 atoms): 4 s on 4 vCPUs (AMD EPYC).", "PBE0-D3(BJ) single points of the two unrelaxed fragments, in the DFT code (6 atoms): 10 s on 4 vCPUs (AMD EPYC)."]}